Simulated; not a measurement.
{"material": "AgMg(110) on LiAlO₂(100) (γ-LiAlO₂ structure)", "family": "metal films on oxides and halides", "design": {"metal": "AgMg(110)", "substrate": "LiAlO2(100)"}, "interface": "AgMg(110) on LiAlO₂(100) (γ-LiAlO₂ structure)", "metal_structure": "caesium chloride", "model": "A clean film on a clean face, at 0 K. It is strained to a common cell with at least six of its atoms to a layer, and never to a smaller one or a multiple of that, even where the two lattices match, so it usually meets the face at many different sites. The work of adhesion is the work to part them, or twice the metal's surface energy if that is less. The contact angle follows from it by the Young–Dupré equation.", "method": "r²SCAN+rVV10 with PAW, in the DFT code. The learned potential PET-MAD searched for the face's reconstruction and the film's placing, and DFT relaxed the lowest that it found, with the ceramic's lower half held and the film's outer layers rigid. There is no dipole correction. The search had left different reconstructions on the slab's top and its underside, and the film was laid on each. The first is the top's, and the second is the underside's, copied to the top. The work is counted from the more stable interface, which is the second, to the lower of the two bare slabs and of the two free films. The structures, the distances and the work before the sides relax are that interface's. The ceramic's surface energy is that of a slab with the lower of those two reconstructions on both sides, by r²SCAN+rVV10, with its own PAW datasets and a smooth cutoff centred on 540 eV. Each material's crystal, the ceramic's surface energy and the metal's were calculated once beforehand, and aren't among this design's timed runs. The crystals are from the DFT code, and a surface energy whose method isn't given above is from the DFT code.", "check_against_measurements": {"summary": "The work of adhesion was compared with published wetting, mostly read at second hand (Harding 1970, Ogino 1973, Li 1992, Gladkikh 2015, and others). Nearly all is of liquid drops, whose works were divided by 0.78, the median ratio of the liquids' measured tensions to the calculated surface energies. On 46 pairs, changes were 0.73 J/m² off, against 0.84 for predicting none, but changes of substrate alone were no better than predicting none, and Fe, Co and Ni on silica came out about 1 J/m² too low. So the least change is supported only for a change of metal. A single contact angle, fitted to all pairs, does better, at 0.60. Pairs that reacted in the laboratory were left out, though some are allowed here, such as Ti on MgO. The angle was not scored, and the height and the barrier are unchecked. Three pairs that were found later, on Y₂O₃ and BaTiO₃, were missed by 0.4 to 0.6 J/m², and leave those figures nearly as they are. Only 16 of the listed crystals were compared, so the rest are unchecked, as are films of Sb, Bi and compounds.", "properties": {"work of adhesion": {"bar": "missed, with an error in a change of 0.73 J/m² where at most 0.45 was allowed, and 73% of signs right where 80% were needed", "least_change_taken_as_resolved": "0.8 J/m²"}}, "failed": {"a work of adhesion's change between two substrates": "an error in a change of 0.68 J/m², against a bar of 0.45 and 0.60 for predicting no change"}}, "warnings": ["The film is perfectly ordered, and none of its elements is let gather at a face. Its contact angle is only formal."], "caution": "Some of these results are doubtful; see the notes after them.", "work_of_adhesion_J_per_m2": 0.74, "work_to_part_J_per_m2": 0.74, "work_to_part_before_sides_relax_J_per_m2": 2.1, "work_to_part_by_PET_MAD_J_per_m2": null, "given_back_as_sides_relax_J_per_m2": {"film": 0.23, "ceramic": 1.12}, "contact_angle_degrees": 109, "metal_surface_energy_J_per_m2": 1.09, "ceramic_surface_energy_mean_of_both_faces_J_per_m2": 1.15, "first_layer_above_highest_ceramic_atom_angstrom": 1.93, "first_layer_to_nearest_ceramic_atom": {"Ag–O": {"least_angstrom": 2.4, "mean_angstrom": 3.09, "film_atoms": 8, "film_atoms_near_the_least": 1, "near_means_within_angstrom": 0.35}, "Ag–Al": {"least_angstrom": 2.55, "mean_angstrom": 2.96, "film_atoms": 8, "film_atoms_near_the_least": 5, "near_means_within_angstrom": 0.35}, "Ag–Li": {"least_angstrom": 2.96, "mean_angstrom": 3.41, "film_atoms": 8, "film_atoms_near_the_least": 3, "near_means_within_angstrom": 0.35}, "Mg–O": {"least_angstrom": 1.95, "mean_angstrom": 2.27, "film_atoms": 8, "film_atoms_near_the_least": 7, "near_means_within_angstrom": 0.35}, "Mg–Al": {"least_angstrom": 2.73, "mean_angstrom": 3.08, "film_atoms": 8, "film_atoms_near_the_least": 5, "near_means_within_angstrom": 0.35}, "Mg–Li": {"least_angstrom": 2.79, "mean_angstrom": 3.04, "film_atoms": 8, "film_atoms_near_the_least": 6, "near_means_within_angstrom": 0.35}}, "in_the_top_angstrom_of_a_cell_of_the_bare_face": "4 O, 2 Li and 2 Al, for the reconstruction under the film", "area_angstrom2": 128.2, "film_principal_strains": [0.0484, 0.0001], "angle_as_laid_between_film_shortest_in_plane_bond_and_face_shortest_repeat_degrees": 40.9, "k_mesh": [3, 2, 1], "electron_barrier_with_HSE06_edges_eV": 2.2, "ceramic_HSE06_gap_on_its_mesh_eV": 6.6, "barrier_range_over_the_middle_atoms_eV": 0.69, "barrier_definition": "The bulk's HSE06 conduction edge, lined up on the electrostatic potential at the slab's middle atoms, less the slab's r²SCAN+rVV10 Fermi level. The range is the span of those atoms' line-ups. That span is between single sites of a thin, relaxed slab, and isn't the mean's error. In 173 test designs the innermost atoms alone moved the mean by at most about 0.25 eV.", "crystals": ["LiAlO₂ is indexed in P41212, with a = 5.143 Å, c = 6.233 Å, as DFT relaxed it. It started from the Crystallography Open Database's entry 4002659, which PET-MAD relaxed first.", "AgMg is indexed in Pm-3m, with a = 3.288 Å, as DFT relaxed it. It started from the Crystallography Open Database's entry 1509456, which PET-MAD relaxed first."], "structure_relaxed_by_PET_MAD": {"cell_angstrom": [[5.143, 6.233, 0.0], [-10.285, 12.466, 0.0], [0.0, 0.0, 28.657]], "elements": ["O", "O", "O", "O", "Al", "Al", "Al", "Al", "Li", "Li", "Li", "Li", "O", "O", "O", "O", "O", "O", "O", "O", "Li", "Li", "Li", "Li", "Al", "Al", "Al", "Al", "O", "O", "O", "O", "O", "O", "O", "O", "Al", "Al", "Al", "Al", "Li", "Li", "Li", "Li", "O", "O", "O", "O", "O", "O", "O", "O", "Li", "Li", "Li", "Li", "Al", "Al", "Al", "Al", "O", "O", "O", "O", "O", "O", "O", "O", "Al", "Al", "Al", "Al", "Li", "Li", "Li", "Li", "O", "O", "O", "O", "O", "O", "O", "O", "Li", "Li", "Li", "Li", "Al", "Al", "Al", "Al", "O", "O", "O", "O", "O", "O", "O", "O", "Al", "Al", "Al", "Al", "Li", "Li", "Li", "Li", "O", "O", "O", "O", "O", "O", "O", "O", "Li", "Li", "Li", "Li", "Al", "Al", "Al", "Al", "O", "O", "O", "O", "Mg", "Mg", "Mg", "Mg", "Mg", "Mg", "Mg", "Mg", "Ag", "Ag", "Ag", "Ag", "Ag", "Ag", "Ag", "Ag", "Mg", "Mg", "Mg", "Mg", "Mg", "Mg", "Mg", "Mg", "Ag", "Ag", "Ag", "Ag", "Ag", "Ag", "Ag", "Ag", "Mg", "Mg", "Mg", "Mg", "Mg", "Mg", "Mg", "Mg", "Ag", "Ag", "Ag", "Ag", "Ag", "Ag", "Ag", "Ag", "Mg", "Mg", "Mg", "Mg", "Mg", "Mg", "Mg", "Mg", "Ag", "Ag", "Ag", "Ag", "Ag", "Ag", "Ag", "Ag"], "positions_angstrom": [[-1.586, 10.944, 5.5], [-6.729, 10.944, 5.5], [3.556, 4.711, 5.5], [-1.586, 4.711, 5.5], [-3.351, 7.705, 5.856], [-3.351, 13.938, 5.856], [-8.494, 13.938, 5.856], [1.791, 7.705, 5.856], [-3.371, 10.859, 5.553], [-8.514, 10.859, 5.553], [1.772, 4.626, 5.553], [-3.371, 4.626, 5.553], [-1.681, 7.628, 5.662], [-1.681, 13.862, 5.662], [-6.823, 13.862, 5.662], [3.462, 7.628, 5.662], [-4.282, 6.294, 5.994], [-4.282, 12.527, 5.994], [-9.425, 12.527, 5.994], [0.86, 6.294, 5.994], [-0.928, 9.353, 5.992], [-6.071, 9.353, 5.992], [-6.071, 15.586, 5.992], [-0.928, 3.12, 5.992], [-0.912, 6.111, 6.153], [-0.912, 12.344, 6.153], [-6.055, 12.344, 6.153], [4.23, 6.111, 6.153], [-4.086, 9.188, 6.252], [-4.086, 15.421, 6.252], [1.057, 2.955, 6.252], [1.057, 9.188, 6.252], [-1.026, 12.345, 7.959], [-6.168, 12.345, 7.959], [4.117, 6.112, 7.959], [-1.026, 6.112, 7.959], [-4.287, 9.37, 8.02], [-4.287, 15.603, 8.02], [0.855, 3.137, 8.02], [0.855, 9.37, 8.02], [-4.254, 6.19, 8.099], [-4.254, 12.423, 8.099], [-9.396, 12.423, 8.099], [0.889, 6.19, 8.099], [-0.87, 9.458, 8.186], [-6.012, 9.458, 8.186], [-6.012, 15.691, 8.186], [-0.87, 3.225, 8.186], [-3.424, 10.778, 8.563], [-8.567, 10.778, 8.563], [1.718, 4.545, 8.563], [-3.424, 4.545, 8.563], [-1.612, 7.791, 8.671], [-1.612, 14.024, 8.671], [-6.755, 14.024, 8.671], [3.53, 7.791, 8.671], [-1.671, 10.908, 8.729], [-6.813, 10.908, 8.729], [3.472, 4.675, 8.729], [-1.671, 4.675, 8.729], [-3.638, 7.921, 8.777], [-3.638, 14.154, 8.777], [-8.781, 14.154, 8.777], [1.504, 7.921, 8.777], [-1.531, 11.028, 10.492], [-6.667, 11.028, 10.494], [3.617, 4.792, 10.489], [-1.498, 4.784, 10.487], [-3.466, 7.762, 10.531], [-3.494, 14.012, 10.541], [-8.639, 14.055, 10.575], [1.676, 7.781, 10.53], [-3.518, 10.889, 10.673], [-8.666, 10.899, 10.591], [1.644, 4.652, 10.62], [-3.492, 4.652, 10.64], [-1.722, 7.641, 10.803], [-1.746, 13.886, 10.789], [-6.896, 13.913, 10.771], [3.425, 7.683, 10.728], [-4.291, 6.336, 11.101], [-4.339, 12.596, 11.131], [-9.446, 12.592, 11.099], [0.895, 6.331, 11.116], [-0.927, 9.37, 11.175], [-6.062, 9.359, 11.203], [-6.084, 15.59, 11.239], [-0.885, 3.103, 11.031], [-0.843, 6.188, 11.276], [-0.889, 12.436, 11.281], [-6.087, 12.454, 11.319], [4.239, 6.223, 11.265], [-4.057, 9.134, 11.434], [-4.065, 15.444, 11.386], [0.98, 3.0, 11.47], [1.022, 9.193, 11.32], [-1.023, 12.361, 13.05], [-6.268, 12.272, 13.083], [4.052, 6.114, 13.008], [-1.001, 6.11, 13.027], [-4.255, 9.321, 13.199], [-4.256, 15.488, 13.152], [0.934, 3.073, 13.281], [0.905, 9.382, 13.084], [-4.254, 12.43, 13.164], [-9.325, 12.511, 13.142], [0.994, 6.289, 13.292], [-4.184, 6.235, 13.154], [-0.871, 9.503, 13.245], [-6.029, 9.437, 13.225], [-6.004, 15.699, 13.258], [-0.772, 3.298, 13.876], [-3.408, 10.801, 13.573], [-8.636, 10.748, 13.796], [1.811, 4.52, 13.918], [-3.35, 4.608, 13.47], [-1.78, 7.831, 13.188], [-1.852, 14.041, 13.256], [-6.896, 14.019, 13.705], [3.414, 7.769, 13.717], [-1.686, 10.95, 13.891], [-6.841, 10.835, 13.922], [3.591, 4.703, 13.93], [-1.703, 4.839, 14.0], [-3.638, 7.965, 14.223], [-3.612, 14.051, 13.913], [-8.714, 14.068, 13.89], [1.537, 8.016, 13.966], [2.84, 14.618, 15.894], [4.276, 9.329, 16.08], [-1.262, 18.657, 16.459], [0.113, 13.551, 15.766], [1.297, 8.159, 15.896], [-3.312, 23.295, 16.009], [-4.022, 17.313, 15.79], [-3.471, 13.64, 15.828], [1.007, 16.914, 16.336], [1.97, 11.25, 16.354], [-3.633, 20.237, 16.307], [-1.706, 15.846, 16.34], [-1.08, 11.01, 16.39], [4.574, 12.287, 16.25], [-6.321, 18.8, 16.235], [-0.922, 21.642, 16.32], [2.511, 16.822, 18.61], [3.592, 12.147, 18.664], [-2.114, 20.752, 18.597], [-0.673, 16.197, 18.681], [0.462, 11.406, 18.626], [1.745, 6.589, 18.47], [-5.31, 19.941, 18.557], [-3.93, 15.363, 18.424], [1.409, 14.143, 18.304], [2.64, 9.312, 18.405], [-3.127, 18.055, 18.452], [-1.682, 13.478, 18.117], [4.707, 14.811, 18.098], [-4.471, 22.623, 18.386], [-6.228, 17.192, 18.586], [0.467, 18.891, 18.473], [3.067, 14.528, 20.832], [4.353, 9.853, 20.832], [-1.433, 18.424, 20.832], [-0.147, 13.749, 20.832], [1.139, 9.074, 20.832], [-2.718, 23.098, 20.832], [-4.647, 17.644, 20.832], [-3.361, 12.97, 20.832], [0.817, 16.476, 20.832], [2.103, 11.801, 20.832], [-3.683, 20.371, 20.832], [-2.397, 15.697, 20.832], [-1.111, 11.022, 20.832], [5.317, 12.58, 20.832], [-6.897, 19.592, 20.832], [-0.468, 21.15, 20.832], [2.424, 16.865, 23.157], [3.71, 12.19, 23.157], [-2.076, 20.761, 23.157], [-0.79, 16.086, 23.157], [0.496, 11.411, 23.157], [1.782, 6.737, 23.157], [-5.29, 19.982, 23.157], [-4.004, 15.307, 23.157], [1.46, 14.138, 23.157], [2.746, 9.464, 23.157], [-3.04, 18.034, 23.157], [-1.754, 13.359, 23.157], [4.674, 14.917, 23.157], [-4.325, 22.709, 23.157], [-6.254, 17.255, 23.157], [0.174, 18.813, 23.157]]}, "structure_relaxed_by_DFT": {"cell_angstrom": [[5.143, 6.233, 0.0], [-10.285, 12.466, 0.0], [0.0, 0.0, 28.657]], "elements": ["O", "O", "O", "O", "Al", "Al", "Al", "Al", "Li", "Li", "Li", "Li", "O", "O", "O", "O", "O", "O", "O", "O", "Li", "Li", "Li", "Li", "Al", "Al", "Al", "Al", "O", "O", "O", "O", "O", "O", "O", "O", "Al", "Al", "Al", "Al", "Li", "Li", "Li", "Li", "O", "O", "O", "O", "O", "O", "O", "O", "Li", "Li", "Li", "Li", "Al", "Al", "Al", "Al", "O", "O", "O", "O", "O", "O", "O", "O", "Al", "Al", "Al", "Al", "Li", "Li", "Li", "Li", "O", "O", "O", "O", "O", "O", "O", "O", "Li", "Li", "Li", "Li", "Al", "Al", "Al", "Al", "O", "O", "O", "O", "O", "O", "O", "O", "Al", "Al", "Al", "Al", "Li", "Li", "Li", "Li", "O", "O", "O", "O", "O", "O", "O", "O", "Li", "Li", "Li", "Li", "Al", "Al", "Al", "Al", "O", "O", "O", "O", "Mg", "Mg", "Mg", "Mg", "Mg", "Mg", "Mg", "Mg", "Ag", "Ag", "Ag", "Ag", "Ag", "Ag", "Ag", "Ag", "Mg", "Mg", "Mg", "Mg", "Mg", "Mg", "Mg", "Mg", "Ag", "Ag", "Ag", "Ag", "Ag", "Ag", "Ag", "Ag", "Mg", "Mg", "Mg", "Mg", "Mg", "Mg", "Mg", "Mg", "Ag", "Ag", "Ag", "Ag", "Ag", "Ag", "Ag", "Ag", "Mg", "Mg", "Mg", "Mg", "Mg", "Mg", "Mg", "Mg", "Ag", "Ag", "Ag", "Ag", "Ag", "Ag", "Ag", "Ag"], "positions_angstrom": [[-1.586, 10.944, 5.5], [-6.729, 10.944, 5.5], [3.556, 4.711, 5.5], [-1.586, 4.711, 5.5], [-3.351, 7.705, 5.856], [-3.351, 13.938, 5.856], [-8.494, 13.938, 5.856], [1.791, 7.705, 5.856], [-3.371, 10.859, 5.553], [-8.514, 10.859, 5.553], [1.772, 4.626, 5.553], [-3.371, 4.626, 5.553], [-1.681, 7.628, 5.662], [-1.681, 13.862, 5.662], [-6.823, 13.862, 5.662], [3.462, 7.628, 5.662], [-4.282, 6.294, 5.994], [-4.282, 12.527, 5.994], [-9.425, 12.527, 5.994], [0.86, 6.294, 5.994], [-0.928, 9.353, 5.992], [-6.071, 9.353, 5.992], [-6.071, 15.586, 5.992], [-0.928, 3.12, 5.992], [-0.912, 6.111, 6.153], [-0.912, 12.344, 6.153], [-6.055, 12.344, 6.153], [4.23, 6.111, 6.153], [-4.086, 9.188, 6.252], [-4.086, 15.421, 6.252], [1.057, 2.955, 6.252], [1.057, 9.188, 6.252], [-1.026, 12.345, 7.959], [-6.168, 12.345, 7.959], [4.117, 6.112, 7.959], [-1.026, 6.112, 7.959], [-4.287, 9.37, 8.02], [-4.287, 15.603, 8.02], [0.855, 3.137, 8.02], [0.855, 9.37, 8.02], [-4.254, 6.19, 8.099], [-4.254, 12.423, 8.099], [-9.396, 12.423, 8.099], [0.889, 6.19, 8.099], [-0.87, 9.458, 8.186], [-6.012, 9.458, 8.186], [-6.012, 15.691, 8.186], [-0.87, 3.225, 8.186], [-3.424, 10.778, 8.563], [-8.567, 10.778, 8.563], [1.718, 4.545, 8.563], [-3.424, 4.545, 8.563], [-1.612, 7.791, 8.671], [-1.612, 14.024, 8.671], [-6.755, 14.024, 8.671], [3.53, 7.791, 8.671], [-1.671, 10.908, 8.729], [-6.813, 10.908, 8.729], [3.472, 4.675, 8.729], [-1.671, 4.675, 8.729], [-3.638, 7.921, 8.777], [-3.638, 14.154, 8.777], [-8.781, 14.154, 8.777], [1.504, 7.921, 8.777], [-1.529, 11.026, 10.487], [-6.672, 11.027, 10.488], [3.618, 4.789, 10.484], [-1.491, 4.78, 10.484], [-3.464, 7.759, 10.531], [-3.487, 14.01, 10.542], [-8.636, 14.056, 10.576], [1.681, 7.774, 10.529], [-3.503, 10.884, 10.712], [-8.658, 10.898, 10.601], [1.647, 4.651, 10.632], [-3.473, 4.654, 10.687], [-1.717, 7.632, 10.764], [-1.738, 13.88, 10.755], [-6.89, 13.912, 10.74], [3.435, 7.678, 10.701], [-4.288, 6.334, 11.094], [-4.336, 12.593, 11.115], [-9.438, 12.587, 11.086], [0.9, 6.324, 11.108], [-0.932, 9.362, 11.181], [-6.064, 9.355, 11.21], [-6.079, 15.59, 11.238], [-0.896, 3.106, 11.073], [-0.841, 6.19, 11.274], [-0.888, 12.435, 11.282], [-6.086, 12.454, 11.31], [4.244, 6.222, 11.26], [-4.057, 9.132, 11.42], [-4.057, 15.448, 11.367], [0.985, 3.004, 11.454], [1.025, 9.187, 11.298], [-1.025, 12.354, 13.043], [-6.261, 12.278, 13.063], [4.057, 6.113, 12.995], [-0.996, 6.108, 13.019], [-4.252, 9.326, 13.187], [-4.247, 15.496, 13.135], [0.944, 3.08, 13.269], [0.908, 9.381, 13.062], [-4.245, 12.435, 13.145], [-9.311, 12.508, 13.131], [0.986, 6.291, 13.317], [-4.183, 6.244, 13.167], [-0.867, 9.502, 13.209], [-6.024, 9.449, 13.202], [-5.995, 15.707, 13.229], [-0.761, 3.3, 13.842], [-3.401, 10.807, 13.533], [-8.626, 10.748, 13.781], [1.821, 4.514, 13.917], [-3.334, 4.606, 13.402], [-1.772, 7.822, 13.263], [-1.828, 14.039, 13.331], [-6.878, 14.018, 13.714], [3.417, 7.77, 13.719], [-1.682, 10.935, 13.886], [-6.823, 10.847, 13.933], [3.604, 4.706, 13.926], [-1.706, 4.836, 13.994], [-3.63, 7.98, 14.211], [-3.607, 14.059, 13.887], [-8.704, 14.072, 13.856], [1.542, 8.025, 13.951], [2.851, 14.624, 15.942], [4.286, 9.319, 16.067], [-1.27, 18.634, 16.463], [0.14, 13.602, 15.786], [1.289, 8.2, 15.879], [-3.284, 23.251, 16.021], [-4.032, 17.308, 15.785], [-3.522, 13.648, 15.806], [1.022, 16.916, 16.354], [1.981, 11.3, 16.354], [-3.621, 20.222, 16.252], [-1.715, 15.81, 16.322], [-1.092, 11.034, 16.364], [4.605, 12.289, 16.259], [-6.318, 18.812, 16.254], [-0.887, 21.594, 16.339], [2.519, 16.796, 18.6], [3.601, 12.181, 18.654], [-2.132, 20.747, 18.575], [-0.687, 16.181, 18.661], [0.455, 11.427, 18.6], [1.759, 6.622, 18.441], [-5.32, 19.972, 18.53], [-3.937, 15.353, 18.409], [1.406, 14.136, 18.345], [2.618, 9.387, 18.411], [-3.155, 18.063, 18.458], [-1.71, 13.445, 18.121], [4.728, 14.842, 18.182], [-4.456, 22.653, 18.419], [-6.232, 17.19, 18.587], [0.485, 18.859, 18.468], [3.065, 14.524, 20.8], [4.351, 9.849, 20.8], [-1.435, 18.42, 20.8], [-0.149, 13.745, 20.8], [1.136, 9.07, 20.8], [-2.721, 23.094, 20.8], [-4.649, 17.641, 20.8], [-3.364, 12.966, 20.8], [0.815, 16.472, 20.8], [2.101, 11.797, 20.8], [-3.685, 20.368, 20.8], [-2.399, 15.693, 20.8], [-1.114, 11.018, 20.8], [5.315, 12.576, 20.8], [-6.899, 19.588, 20.8], [-0.471, 21.147, 20.8], [2.422, 16.862, 23.125], [3.708, 12.187, 23.125], [-2.078, 20.757, 23.125], [-0.792, 16.082, 23.125], [0.494, 11.408, 23.125], [1.779, 6.733, 23.125], [-5.292, 19.978, 23.125], [-4.006, 15.303, 23.125], [1.458, 14.135, 23.125], [2.744, 9.46, 23.125], [-3.042, 18.03, 23.125], [-1.756, 13.355, 23.125], [4.672, 14.914, 23.125], [-4.328, 22.705, 23.125], [-6.256, 17.251, 23.125], [0.172, 18.809, 23.125]]}, "notes_on_the_results": {"warnings": ["The first layer's atoms have moved sideways against one another by 0.6 Å in rms, so that layer has turned or rearranged under the rest of the film, and the results are for that structure.", "The ceramic's top, from which the height is taken, is at its highest O, and 0.49 Å above the bare face's. Of the atoms in its outer 1 Å, 7 of 16 O have risen by 0.13 to 0.59 Å, 5 of 8 Al have risen by 0.18 to 0.64 Å, 1 of 16 O has sunk by 0.17 Å and 5 of 8 Li have sunk by 0.13 to 0.44 Å. The rest have kept their heights within 0.1 Å.", "The film lies on a reconstruction that, when bare, is 0.44 J/m² above the other. The work to part assumes that the face has time to rebuild as it's bared, and would be 1.18 J/m² if it hadn't. A film that is laid cold may stay on the lower reconstruction, where it takes 0.44 J/m² to part.", "The face's reconstructions come from short searches, so the film or the bare face may prefer yet another."], "why_null": "work_to_part_by_PET_MAD_J_per_m2 wasn't calculated for the slabs that give the work to part."}, "run_times": ["search of a film's placings with PET-MAD (192 atoms): 156 s on 16 vCPUs (AMD EPYC).", "r²SCAN+rVV10 relaxation of a slab, 5 runs (64 to 192 atoms): 56 to 599 s each on 16 vCPUs (AMD EPYC).", "r²SCAN+rVV10 single point of a bare slab, 2 runs (128 atoms): 30 to 68 s each on 16 vCPUs (AMD EPYC, Intel Xeon).", "r²SCAN+rVV10 single point of a bare film in the DFT code, 2 runs (64 atoms): 52 to 63 s each on 16 vCPUs (AMD EPYC, Intel Xeon).", "r²SCAN+rVV10 single point of a joined cell, 2 runs (192 atoms): 157 to 255 s each on 16 vCPUs (Intel Xeon).", "r²SCAN+rVV10 single point of a crystal (16 atoms): 6 s on 16 vCPUs (Intel Xeon).", "HSE06 single point of a crystal (16 atoms): 14 s on 16 vCPUs (Intel Xeon).", "search of a film's placings with PET-MAD (192 atoms): 246 s on 16 vCPUs (AMD EPYC).", "r²SCAN+rVV10 relaxation of a joined cell (192 atoms): 448 s on 16 vCPUs (Intel Xeon).", "r²SCAN+rVV10 relaxation of a bare slab, 2 runs (128 atoms): 119 to 919 s each on 16 vCPUs (Intel Xeon).", "r²SCAN+rVV10 relaxation of a bare film in the DFT code, 2 runs (64 atoms): 106 to 1,308 s each on 16 vCPUs (Intel Xeon)."]}